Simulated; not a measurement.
{"subject": "Diffusion of one Ta adatom on W(110) under 1.5% of biaxial compression", "series": ["Adatoms on W(110) under 1.5% of biaxial compression, in which the adatom changes", "Ta adatoms on W(110), under strain, in which the biaxial strain changes"], "substrate": "The cell has W₆₄ and one adatom, in 10.79 × 10.79 Å at 109°, and is 22.2 Å high. It was cut from the bcc crystal (a = 3.162 Å in r²SCAN+rVV10), with close-packed rows along x, and its lowest 32 atoms are held. The clean slab was relaxed in each semilocal method, also from one random shake, which found nothing lower by over 0.02 eV. No other reconstruction was tried, whatever the real face does.", "method": {"r²SCAN+rVV10": "Plane-wave PAW in the DFT code, with a cutoff of 450 eV (the middle of a smooth one), 3 × 3 k-points centred on Γ, Gaussian smearing of 0.15 eV extrapolated to zero, and a dipole correction. Spin is collinear, with a free moment. Each site and saddle is converged to 0.03 eV/Å on DFT's own forces, and each saddle's DFT curvature along its path is negative or nearly zero, unless a doubt says otherwise. Forces had an SCF tolerance of 1e-6 eV an atom, which is looser than the default. Each energy had the default, and the program's search for lower electronic states.", "PBEsol": "Converged in the same way at its own lattice constant (-0.2%), with a cutoff of 420 eV. Its points began at r²SCAN+rVV10's, and it had no search of its own for other sites or paths.", "RPBE": "Converged in the same way at its own lattice constant (+1.1%), with a cutoff of 420 eV. Its points began at r²SCAN+rVV10's, and it had no search of its own for other sites or paths.", "search": "The learned potential PET-MAD-S v1.6.0 and then PET-OMat-S v1.0.0, corrected to this case's 10 r²SCAN+rVV10 points, proposed the structures. From 6 unlike places it found 1 site and traced 2 paths between sites, and 2 exchanges with one surface atom, of which DFT followed the lowest if it came within about 0.6 eV of the hops. Every energy here is DFT's, but which sites a saddle joins, and the stability of each point in other directions, rest on that corrected potential. An exchange that DFT didn't follow can still end far below the adatom's lowest site.", "left_out": "The energies have no zero-point or thermal part, and no spin–orbit coupling. The cell is neutral, and the surface has no defects but those named."}, "known_errors": ["No measurement on a strained, capped, alloyed or partly covered metal was compared. Against 87 measured barriers on flat faces, mostly of metals, r²SCAN+rVV10's median error is 26% (0.08 eV), more often too high than too low, which misses our mark of 20%. Between cases that share an adatom or a substrate and differ by over 0.1 eV, it has the right order in 169 of 186 pairs, with a mean error of 47% of the mean difference. The measurements have errors too, and those of different laboratories sometimes differ severalfold. On the 67 that all three have, the median errors are 25% in r²SCAN+rVV10, 26% in PBEsol and 19% in RPBE.", "Against 26 measured adsorption energies of metal atoms, nearly all on metals, r²SCAN+rVV10's median error is 26% (0.53 eV; always guessing the measured median gives 15%), and it binds too strongly in 21. That misses our mark of 10%.", "A harder search from other starts, begun on another potential, was made for 24 random cases of this sort. It changed none of 31 barriers by over 0.03 eV, and 2 more had a value in only one of the searches. Rearranged structures are only met by chance, and it met one over 0.1 eV below the usual search's lowest in 1 of those cases. In one its lowest site was 1.6 eV (20%) higher.", "In 15 random cases on flat metals, two more layers with a finer k-mesh and more vacuum changed barriers by a mean of 0.01 eV (2% of their mean size) and at most 0.03 eV, and adsorption energies by a mean of 0.04 eV (1% or less of their mean size) and at most 0.14 eV. In 1 case the larger cell gave no barrier. In one more the two cells' lowest sites were unlike structures, 2.8 eV apart.", "In 11 random cases on flat metals, a wider cell changed barriers by a mean of 0.01 eV (3% of their mean size) and at most 0.07 eV, and adsorption energies by a mean of 0.04 eV (1% of their mean size) and at most 0.11 eV. In one more the two cells' lowest sites were unlike structures, 1.1 eV apart."], "meanings": "An adsorption energy is from the clean slab and the free atom, and is negative where the atom binds. A barrier for hopping is the highest saddle on the lowest route that was found from the adatom's lowest site to a copy of it, less that site's energy. A structure counts as rearranged, and not as a site, if an atom of the slab has left its place, or if the adatom lies over 2 Å below where it would touch the slab from above (by covalent radii).", "energies_eV": {"barrier for hopping, in the easiest direction": {"r²SCAN+rVV10": 0.724, "PBEsol": 0.727, "RPBE": 0.699}, "adsorption energy": {"r²SCAN+rVV10": -7.385, "PBEsol": -7.916, "RPBE": -6.686}}, "agreement_between_methods": ["The barrier for hopping spans 0.028 eV among these 3 methods, or 4% of their mean size.", "The adsorption energy spans 1.230 eV among these 3 methods, or 17% of their mean size.", "They agree on the sign of each energy that more than one of them gives."], "rates_per_second": {"about": "At 25, 100, 250 and 400 °C, for crossing one copy of that saddle from the site that its barrier counts from, by transition-state theory with no tunnelling or recrossing. Every method takes r²SCAN+rVV10's prefactors, which treat the adatom alone, on a held slab, as a quantum harmonic oscillator. The prefactors haven't been checked against measurements, and an error of 0.1 eV in a barrier changes a rate 49-fold at 25 °C and 5.6-fold at 400 °C.", "hopping, in the easiest direction": {"prefactor": "1.4e12, 1.4e12, 1.4e12, 1.4e12 (from vibrations of 1.4, 3.1 and 5.4 THz at the site, and 3.0 and 5.6 THz across the saddle)", "r²SCAN+rVV10": "8.3e-1, 2.4e2, 1.5e5, 5.4e6", "PBEsol": "7.4e-1, 2.2e2, 1.4e5, 5.1e6", "RPBE": "2.2e0, 5.2e2, 2.6e5, 8.3e6", "fastest_over_slowest": "3, 2.4, 1.9, 1.6"}}, "routes_in_r²SCAN+rVV10": {"barrier for hopping, in the easiest direction": "Routes of this height span the whole plane. On the corrected potential one of them has 1 move, of 2.7 Å, and advances by (-2.7, 0.0) Å."}, "sites_and_saddles_in_r²SCAN+rVV10": {"lowest site": {"place": "a long bridge (the lattice's own site)", "nearest_neighbours_A": "2 W at 2.52, 2 W at 2.83", "height_over_the_clean_slab's_outermost_atom_A": 1.94, "most_displaced_atom_of_the_slab": "W, by 0.12 Å", "adatom's_Bader_charge_e": 0.32, "adatom's_Hirshfeld_moment_muB": 0.0, "change_in_the_work_function_eV": -0.72, "atoms_around_the_adatom_A": "Ta 0.00 0.00 0.00; W -0.92 -1.31 -1.95; W 0.92 1.31 -1.95; W 1.76 -1.24 -1.83; W -1.76 1.24 -1.83; W 0.00 0.00 -4.16"}, "saddle of the hop": {"energy_over_the_lowest_site_eV": 0.724, "place": "a short bridge", "nearest_neighbours_A": "2 W at 2.47", "height_over_the_clean_slab's_outermost_atom_A": 1.98, "most_displaced_atom_of_the_slab": "W, by 0.09 Å", "adatom's_Bader_charge_e": 0.35, "adatom's_Hirshfeld_moment_muB": 0.0, "change_in_the_work_function_eV": -0.68, "adatom's_rough_share_of_the_motion_along_the_path": 0.96, "atoms_around_the_adatom_A": "Ta 0.00 0.00 0.00; W -0.44 1.35 -2.01; W 0.44 -1.35 -2.01; W 2.21 1.24 -1.91; W -2.21 -1.25 -1.91; W 3.13 -1.28 -1.94; W -3.13 1.27 -1.94"}}, "clean_surface": {"work_function_eV": {"r²SCAN+rVV10": 5.06, "PBEsol": 4.96, "RPBE": 4.74}, "top_layer's_d_band_centre_from_the_Fermi_level_eV": {"r²SCAN+rVV10": {"W": -0.02}}}, "free_atom": {"moment_muB": {"r²SCAN+rVV10": 3.0, "PBEsol": 3.0, "RPBE": 3.0}}, "run_times": ["r²SCAN+rVV10 relaxation of a bulk metal in the DFT code (1 atoms): 9 s on 8 vCPUs (AMD EPYC).", "r²SCAN+rVV10 relaxation of a clean slab (64 atoms): 350 s on 16 vCPUs (AMD EPYC).", "search for sites and paths on the learned potential PET-MAD-S v1.6.0 (65 atoms): 211 s on 8 vCPUs (AMD EPYC).", "r²SCAN+rVV10 single points that steer the search in the DFT code, 3 runs (65 atoms): 162 to 292 s each on 16 vCPUs (AMD EPYC, AMD EPYC 9755).", "search for sites and paths on the learned potential PET-OMat-S v1.0.0, corrected to the DFT points so far, 3 runs (65 atoms): 102 to 201 s each on 8 vCPUs (AMD EPYC).", "r²SCAN+rVV10 points that settle a minimum, and its search for lower states, in the DFT code (65 atoms): 649 s on 16 vCPUs (AMD EPYC).", "r²SCAN+rVV10 points that settle a saddle, and its search for lower states, in the DFT code (65 atoms): 2,234 s on 16 vCPUs (Intel Xeon).", "r²SCAN+rVV10 single point of a clean slab, with the search for lower states, in the DFT code (64 atoms): 361 s on 16 vCPUs (AMD EPYC).", "r²SCAN+rVV10 states of a free atom in the DFT code (1 atoms): 49 s on 8 vCPUs (AMD EPYC).", "r²SCAN+rVV10 single points for the adatom's vibrations in the DFT code, 2 runs (65 atoms): 289 to 316 s each on 16 vCPUs (AMD EPYC 9755, Intel Xeon).", "PBEsol relaxation of a bulk metal in the DFT code (1 atoms): 8 s on 8 vCPUs (AMD EPYC).", "PBEsol relaxation of a clean slab, 2 runs (64 atoms): 19 to 473 s each on 16 vCPUs (AMD EPYC, AMD EPYC 9755).", "PBEsol single point of a clean slab, with the search for lower states, in the DFT code (64 atoms): 272 s on 16 vCPUs (Intel Xeon 6975P-C).", "PBEsol states of a free atom in the DFT code (1 atoms): 16 s on 8 vCPUs (AMD EPYC).", "PBEsol points that settle a minimum, and its search for lower states, in the DFT code (65 atoms): 241 s on 16 vCPUs (AMD EPYC).", "PBEsol points that settle a saddle, and its search for lower states, in the DFT code (65 atoms): 380 s on 16 vCPUs (AMD EPYC).", "RPBE relaxation of a bulk metal in the DFT code (1 atoms): 7 s on 8 vCPUs (AMD EPYC).", "RPBE relaxation of a clean slab, 2 runs (64 atoms): 35 to 199 s each on 16 vCPUs (AMD EPYC, Intel Xeon 6975P-C).", "RPBE single point of a clean slab, with the search for lower states, in the DFT code (64 atoms): 560 s on 16 vCPUs (Intel Xeon).", "RPBE states of a free atom in the DFT code (1 atoms): 17 s on 8 vCPUs (AMD EPYC).", "RPBE points that settle a minimum, and its search for lower states, in the DFT code (65 atoms): 549 s on 16 vCPUs (Intel Xeon).", "RPBE points that settle a saddle, and its search for lower states, in the DFT code (65 atoms): 672 s on 16 vCPUs (Intel Xeon)."]}